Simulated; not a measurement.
{"formula": "Rh2ZnSn2", "space_group": "P4/mbm", "property": "relaxed structure and formation energy", "method": {"name": "r²SCAN", "program": "dft", "known_error": "On alloys and other crystals with few anions or none in our tests, it missed measured formation enthalpies by 0.05 eV per atom and volumes by 1.5% on average. Its competing phases and elements may have used any of our builds. Put on one zero, their energies agreed within 0.13 meV per atom in nine of ten, but about one magnetic run in fifty ended in another state."}, "notes": ["A learned potential took the relaxation's first steps, and DFT finished it. No distortion of lower symmetry was looked for, except any that an order of spins or orbitals brings, so the crystal may be unstable against one.", "The values with spin–orbit coupling rest on a further run, with no atom moved. All the others leave it out.", "The hull is built from a list of measured and predicted phases of these elements, in the same method. Most of those were relaxed by a learned potential and then loosely by DFT, which in a few left the potential's cell as it was.", "In our tests the cohesive energies of 22 transition metals missed by 0.4 eV per atom on average, and a compound carries its elements' errors in proportion.", "The states at the Fermi level are averaged over about 0.1 eV.", "The formation energy is relative to fcc Rh, hcp Zn and grey Sn.", "Our list of phases has no other structure of this formula, so none was compared.", "r²SCAN puts grey tin, the reference for Sn, about 0.1 eV per atom too far below white tin, the metal (against the real difference in Mehl et al., arXiv:2010.07168). So a metal's formation energy can be about 0.1 eV too high for each Sn atom, as our fit to measured intermetallics also finds, with a wide scatter. That changes its energy above the hull only where elemental Sn is a competing phase."], "values": {"formation_energy_eV_per_atom": -0.353, "energy_above_hull_meV_per_atom": 112, "cohesive_energy_eV_per_atom": 4.13, "band_gap_eV": 0.0, "states_at_fermi_level_per_eV_per_atom": 0.26, "unenhanced_sommerfeld_coefficient_mJ_per_K2_per_mol_of_atoms": 0.62, "density_g_per_cm3": 9.7, "volume_Å3_per_atom": 17.42, "magnetic_order": "none", "formation_energy_with_spin_orbit_eV_per_atom": -0.348, "band_gap_with_spin_orbit_eV": 0.0, "states_at_fermi_level_with_spin_orbit_per_eV_per_atom": 0.26, "dimensions_of_bonding": 3, "is_polar": false, "nearest_neighbours_Å": {"Rh–Sn": 2.65, "Rh–Zn": 2.66}, "neighbours": {"Rh": "6 Sn (2 at 2.65 and 4 at 2.77 Å), 2 Zn at 2.66 Å and 1 Rh at 2.95 Å", "Zn": "4 Rh at 2.66 Å and 8 Sn at 3.19 Å", "Sn": "6 Rh (2 at 2.65 and 4 at 2.77 Å), 1 Sn at 3.02 Å and 4 Zn at 3.19 Å"}, "shortest_distances_of_other_pairs_Å": {"Zn–Zn": 3.57}, "lowest_mixture_of_other_formulas": [{"formula": "RhSn2", "space_group": "Fm-3m", "share_of_atoms": 0.494, "formation_energy_eV_per_atom": -0.407, "structure_is_by_analogy": true}, {"formula": "Rh3Zn2Sn", "space_group": "P-3m1", "share_of_atoms": 0.423, "formation_energy_eV_per_atom": -0.543, "structure_is_by_analogy": true}, {"formula": "Rh2Zn5", "space_group": "Pbam", "share_of_atoms": 0.082, "formation_energy_eV_per_atom": -0.411, "structure_is_by_analogy": true}], "energy_above_that_mixture_meV_per_atom": 112}, "structure": {"cell": {"a": 6.982, "c": 3.574}, "sites": [["Rh", "4g", 0.1494, 0.6494, 0], ["Zn", "2a", 0, 0, 0], ["Sn", "4h", 0.3472, 0.8472, 0.5]], "relaxed_in": "r²SCAN", "before_relaxation": {"source": "a calculated one from the Alexandria database", "space_group": "P4/mbm", "cell": {"a": 7.074, "c": 3.58}, "sites": [["Rh", "4g", 0.1484, 0.6484, 0], ["Zn", "2a", 0, 0, 0], ["Sn", "4h", 0.3465, 0.8465, 0.5]]}}, "notes_on_the_results": {"notes": ["No lower state came from starting with parallel spins.", "Its electrons could fill whole bands, but these overlap the next by at least 0.92 eV."]}, "run_times": {"relaxation_and_ground_state": ["The learned potential PET-MAD, first guess at the structure, which DFT may not use (10 atoms): 13 s on 4 vCPUs (AMD EPYC).", "r²SCAN single point, 5 runs (10 atoms): from 4 s (180 k-points, light settings) to 8 s (504 k-points) on 4 vCPUs (AMD EPYC), summing to 28 s.", "r²SCAN relaxation (10 atoms, 216 k-points, 5 steps): 8 s on 4 vCPUs (AMD EPYC).", "r²SCAN single point with band energies (10 atoms, 252 k-points, bands at 138 k-points): 13 s on 16 vCPUs (Intel Xeon).", "r²SCAN single point with density of states (10 atoms, 108 k-points, 864-point k-mesh for the density of states): 8 s on 4 vCPUs (AMD EPYC).", "r²SCAN+SOC single point with density of states (10 atoms, 108 k-points, 864-point k-mesh for the density of states): 16 s on 16 vCPUs (Intel Xeon).", "Together these used 12 vCPU-minutes."]}}